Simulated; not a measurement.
{"film": "amorphous In–Ga oxide (In:Ga = 2:1)", "defect": "an added water molecule", "series": "Water molecules in amorphous In–Ga oxide (In:Ga = 2:1), from site to site", "method": "Plane-wave PAW DFT in our DFT code, at the one k-point (¼, ¼, ¼) and at the film's own fixed lattice. r²SCAN found the structures, with the middle of a smooth cutoff at 330 eV in the searches and then at 540 eV. HSE06, DD-PBE0 and HISS are single points at those structures, at 510 eV. DD-PBE0 has 1/ε∞ = 0.259 of exact exchange, by the film's calculated ε∞, and HISS is a double range-separated hybrid. An even number of electrons was relaxed without spin, and then tested for a lower magnetic state in r²SCAN, but not in the hybrids. \"HSE06, relaxed\" is no single point, but has each structure converged again in HSE06. At each charge DFT relaxed starting structures about the site. Where a first round of those gave a form of the wanted sort, with an even number of electrons, a learned potential proposed more. The lowest form of that sort was taken, which needn't be the lowest in the cell. Where hops were searched, it then settled, step by step, into any lower minimum that it reaches with its charge kept, either over less than 0.2 eV or, if that minimum is no hop away, by a way no higher than its lowest hop. The film wasn't annealed about it. Only the neutral molecule was searched, whole or split into two hydroxyls. For those, each H in turn was also tried on every O within 6 Å of the chosen one, so they needn't be neighbours. The first starts lay within about 3.5 Å of the chosen O, and were followed wherever they relaxed to. No dispersion correction was added, which would lower a molecule's energy in the film. Its turning and rattling are treated as harmonic vibrations, which is crude in a wide void. A formation energy counts from the free molecule at rest. The edges are from a 2×2×2 mesh through Γ. Electrons that spread over more than a quarter of the atoms are the band's, and give no value. Atoms' charges and spins, lengths and harmonic wavenumbers are r²SCAN's, the last with all but the defect's own atoms held. A free energy adds the ideal gases, those atoms' modes and an O₂'s spin states, less the chosen O's three modes for each O of the film that those atoms include or replace, and no other change in the film's vibrations or edges. To see whether the glass itself had relaxed, each of r²SCAN's forms was undone and relaxed, which can miss a gain. A form one hop away wasn't, and may include one. It's the end of a hop that was recorded, and others may end lower. In, Ga and Zn count as bonded to O, F or N within 2.65, 2.35 and 2.5 Å, and to Cl within 0.35 more. Two anions are bonded within 2.1 Å, or 2.3 with Cl. A metal's count of O leaves out an added O₂. Its bond to O is broken or made if it passes that length by 0.15 Å on both sides. Coordinates are in Å from the middle of the defect's anions, or from the O that has most of a lone hole, as are a form's distances to the chosen site and to other forms. The film's change leaves out any atom that is added or taken out, with its bonds.", "film's_making": "The film is modelled by 8 cubic, periodic and stoichiometric cells of 180 atoms, with no surface and no hydrogen of their own. A learned potential cooled each from a melt, at 10 K/ps from 1,900 to 700 K, at no pressure. r²SCAN relaxed the cells to zero pressure, though a cube keeps a shear stress of about 1 GPa, and aged them: it put a vacancy (neutral, and +2) or a proton at each O, or a hydride beside each metal atom, relaxed, undid that and relaxed again, and kept any form that was over 0.04 eV lower with no O–O or metal–metal bond. A wider search can still find lower ones. A sputtered or ALD film isn't made so, and its structure may differ.", "known_errors": "At 30 sites of ten such defects in three compositions, r²SCAN's search was repeated with up to twice the starts and other random shakes. Of their 55 forms, 51 kept their energy within 0.05 eV. The other four differed by 0.3 to 0.5 eV (20 to 35% of r²SCAN's mean gap), two each way, so a search can miss a lower form. In cells four times as large, relaxed again in r²SCAN at the lower cutoff and with no new search, 55 formation energies moved by 0.13 eV, and 39 levels by 0.12 (root mean squares; both about 9% of that gap). Those of charged added O, of two holes and of two trapped electrons moved by up to 0.5. At the same structures, 16 r²SCAN levels differed in VASP by 0.04 eV, and 47 formation energies by 0.08 (root mean squares; 3 and 6% of that gap).", "lab_check": "No energy or level of this defect in an amorphous film was compared with a measurement, so those and their trends with composition are unchecked. In crystals, the enthalpies of making Zn(OH)₂, GaOOH and In(OH)₃ from their metals' oxides and water vapour were compared with measured ones, at 298 K and with r²SCAN's harmonic modes. HSE06's were 20% off (0.14 eV for each H₂O; a root mean square), within our bar of 0.2 eV, DD-PBE0's 19%, HISS's 18% and r²SCAN's 6%. HSE06's changes between metals were off by 97% of the measured changes (0.2 eV), which misses our bar of 50%, mostly as it binds GaOOH's water too weakly. The other hybrids' were about as far off, and r²SCAN's by 25%.", "cell": {"atoms": "In48 Ga24 O108", "side_Å": 13.15, "film's_density_g/cm³": 6.44}, "site": "cell 2, site 76, an O that was chosen beside its cell's widest void", "cell's_gap_eV": {"r²SCAN": 1.54, "HSE06": 2.53, "DD-PBE0": 3.31, "HISS": 3.49, "HSE06, relaxed": 2.58}, "charges": [{"charge": "0", "starting_structures": "178", "it_is": "two hydroxyls", "its_anions": [{"atom": "O", "its_metals_(and_how_many_O_each_has)": "Ga at 1.86 Å (4 O), In at 2.16 Å (6 O)", "Bader_charge_e": -1.31}, {"atom": "O", "its_metals_(and_how_many_O_each_has)": "Ga at 1.87 Å (4 O), In at 2.17 Å (5 O)", "Bader_charge_e": -1.33}], "hydrogen": [{"nearest_O_Å": 1.003, "next_O_Å": 1.6, "between_those_O_Å": 2.53, "nearest_O's_metals": "Ga at 1.87 Å (4 O), In at 2.17 Å (5 O)", "other_H_Å": 5.339, "Bader_charge_e": 0.64}, {"nearest_O_Å": 0.997, "next_O_Å": 1.77, "between_those_O_Å": 2.7, "nearest_O's_metals": "Ga at 1.86 Å (4 O), In at 2.16 Å (6 O)", "other_H_Å": 5.339, "Bader_charge_e": 0.63}], "from_the_chosen_site_Å": 4.32, "film's_change": {"furthest_move": "O by 1.17 Å", "move_over_0.5_Å": "4 O, 2 In and 1 Ga", "bonds_broken": "3 In–O and 3 Ga–O", "bonds_made": "4 In–O"}, "atoms_within_3.5_Å_xyz": "Ga 0.39 -0.65 -0.21; O 0.47 1.19 0.04; O -0.99 -1.25 -1.27; O 0.68 -1.67 1.28; O -2.04 0.58 1.08; O 2.04 -0.58 -1.08; H -2.29 0.79 0.14; In -0.54 2.01 1.71; Ga 1.34 2.04 -1.37; H 2.33 -0.83 -2.01; O 0.68 0.90 3.05; O 0.27 1.62 -2.83; Ga -2.63 -1.87 -0.64; O -2.42 -2.13 1.16", "its_own_atoms'_wavenumbers_cm⁻¹": [3097, 2945, 1196, 1133, 894, 800, 579, 566, 367, 345, 243, 238], "formation_energy_eV": {"r²SCAN": -0.89, "HSE06": -0.65, "DD-PBE0": -0.68, "HISS": -0.93, "HSE06, relaxed": -0.62}, "to_add_for_a_free_energy_eV": {"against": "0.01 bar of H₂O"}, "lowest_form_of_the_other_sort": {"it_is": "a whole molecule", "its_anions": [{"atom": "O", "its_metals_(and_how_many_O_each_has)": "In at 2.40 Å (6 O)", "Bader_charge_e": -1.28}], "hydrogen": [{"nearest_O_Å": 1.01, "next_O_Å": 1.54, "between_those_O_Å": 2.53, "nearest_O's_metals": "In at 2.40 Å (6 O)", "other_H_Å": 1.59, "Bader_charge_e": 0.63}, {"nearest_O_Å": 0.976, "next_O_Å": 1.82, "between_those_O_Å": 2.58, "nearest_O's_metals": "In at 2.40 Å (6 O)", "other_H_Å": 1.59, "Bader_charge_e": 0.61}], "from_the_chosen_site_Å": 2.66, "film's_change": {"furthest_move": "In by 0.44 Å", "bonds_broken": "1 In–O", "bonds_made": "1 In–O"}, "atoms_within_3.5_Å_xyz": "O 0.00 0.00 0.00; H -0.06 -0.97 -0.03; H 0.89 0.24 -0.42; In -2.14 -0.21 -1.05; O 2.06 0.98 -1.09; O -1.25 -2.10 -0.82; O -2.40 0.17 1.02; O 0.28 1.82 1.97; O 1.87 -1.43 1.45; Ga -1.28 0.85 2.31; In 1.93 0.49 2.22; O -1.10 1.09 -2.55; In 0.61 2.32 -1.88; O 0.86 -1.05 -2.74; O -0.91 3.12 -0.54; Ga 0.23 3.32 0.92", "its_own_atoms'_wavenumbers_cm⁻¹": [3506, 2796, 1637, 1050, 752, 658, 332, 279, 238], "formation_energy_eV": {"r²SCAN": -0.27, "HSE06": 0.1, "DD-PBE0": 0.08, "HISS": 0.05, "HSE06, relaxed": 0.11}, "to_add_for_a_free_energy_eV": {"against": "0.01 bar of H₂O"}}}], "two_hydroxyls_over_the_whole_molecule_eV": {"r²SCAN": -0.62, "HSE06": -0.75, "DD-PBE0": -0.76, "HISS": -0.98, "HSE06, relaxed": -0.73}, "note_on_the_runs": "A run of rough relaxations has up to four, with the time of all and the steps of the longest.", "run_times": ["rough r²SCAN relaxations of a search, in our DFT code, 49 runs (180 to 183 atoms): 147 to 3,214 s each on 4 vCPUs (AMD EPYC, Intel Xeon).", "relaxations with a learned potential, and not DFT (183 atoms): 8 s on one shared H100.", "r²SCAN relaxation and single point, in our DFT code, 5 runs (180 to 183 atoms): 198 to 383 s each on 8 vCPUs (AMD EPYC, Intel Xeon).", "single points in HSE06, DD-PBE0, HISS, with the search for lower states, in our DFT code, 2 runs (183 atoms): 43 to 65 s each on one H100.", "HSE06 relaxation and single point, in our DFT code, 2 runs (183 atoms): 23 to 25 s each on one H100.", "r²SCAN force constants by finite differences, in our DFT code, 3 runs (180 to 183 atoms): 485 to 2,356 s each on 8 vCPUs (AMD EPYC, Intel Xeon).", "the molecule H₂O in each method, with its modes, in our DFT code (3 atoms): 230 s on 8 vCPUs (AMD EPYC).", "rough r²SCAN relaxations of a search, in our DFT code (180 atoms): 46 s on 8 vCPUs (AMD EPYC).", "single points in HSE06, DD-PBE0, HISS, with the search for lower states, in our DFT code (180 atoms): 37 s on one H200.", "HSE06 relaxation and single point, in our DFT code (180 atoms): 24 s on one H200.", "single points in r²SCAN, HSE06, DD-PBE0, HISS, with the search for lower states, in our DFT code (180 atoms): 130 s on one H200.", "single points in HSE06, with the search for lower states, in our DFT code (180 atoms): 37 s on one H200."]}